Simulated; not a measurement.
{"formula": "K2Cr2UTe6", "space_group": "C2/m", "property": "band gap", "method": {"name": "HSE06, without phonons or spin–orbit coupling", "program": "dft", "known_error": "We have no test on such magnets, and in our tests on four magnetic dioxides of actinides HSE06 missed the measured gap by 0.3 eV on average."}, "notes": ["The least direct gap is taken within one spin.", "Spin–orbit coupling, which is left out, splits the 5f bands of uranium, and may change this gap markedly.", "HSE06's band edges were sought on its k-mesh, at points where the ground state's bands lie at or near their edges, and where its own levels pointed to a narrower gap. So a place that symmetry doesn't fix is usually taken from those bands, and is only rough.", "HSE06 can open a false gap in a magnetic chalcogenide, pnictide or intermetallic compound of V, Cr, Fe, Co or Ni that is really a metal, or make a real gap far too wide: in one of our tests three times the measured one.", "HSE06 with spin–orbit coupling isn't set up here for magnets.", "Coordinates of k are in the reciprocal axes of the conventional cell.", "The remaining notes are on the crystal's structure and ground state.", "A partly filled 5f shell has several states in r²SCAN, and a calculation can end in one that is up to 0.1 eV per atom above the lowest, with another gap and another ranking of the magnetic orders.", "The ground state's moments on uranium are the spins alone, without the orbital moments that spin–orbit coupling brings. The real moments on uranium, and their order, may be quite different, or they may vanish.", "The ground state's two gaps alone don't show whether spin–orbit coupling has inverted the bands.", "r²SCAN+rVV10 can choose the wrong magnetic order, or give one to a crystal that really has none."], "caution": "Some of these results are doubtful; see the notes after them.", "structure": {"cell": {"a": 7.033, "b": 12.513, "c": 8.585, "beta": 104.83}, "sites": [["K", "4g", 0, 0.1568, 0], ["Cr", "4h", 0, 0.3337, 0.5], ["U", "2c", 0, 0, 0.5], ["Te", "4i", 0.3046, 0, 0.3044], ["Te", "8j", 0.2391, 0.1809, 0.6938]], "relaxed_in": "r²SCAN+rVV10", "starting_structure": "a calculated one from the Alexandria database"}, "values": {"band_gap_eV": 0.84, "gap_type": "between opposite spins", "valence_top_at": "Γ", "conduction_bottom_at": "near k = (0.67, 0, −0.33)", "least_direct_gap_eV": 1.33, "least_direct_gap_at": "Γ", "band_gap_with_spin_orbit_eV": null}, "ground_state": {"method": "r²SCAN+rVV10", "program": "dft", "energy_above_hull_meV_per_atom": 32, "band_gap_eV": 0.28, "band_gap_with_spin_orbit_eV": 0.11, "magnetic_order": "ferromagnetic", "kind_of_order_is_decided_in_this_method": false}, "notes_on_the_results": {"notes": ["The valence top is in the minority spin, and the conduction bottom in the other.", "HSE06's state is the lower of two that were found with the d or f orbitals filled differently, by 2 meV per atom.", "The remaining notes are on the crystal's structure and ground state.", "The magnetic order is undecided, since the lowest states are too close to rank with confidence.", "Calculated moments can open a gap as narrow as this crystal's in one that is really a metal, as r²SCAN's do in TaSe₂, though a real gap may also be wider."]}, "run_times": {"this_property": ["HSE06 single point with band energies, 2 runs (11 atoms, 3×3×3 k-mesh, bands at 7 k-points, spin-polarised): 11 to 20 min each on 16 vCPUs (Intel Xeon).", "PBEsol+U single point, 6 runs (11 atoms, 8 k-points, spin-polarised): 24 s to 2.9 min each on 4 vCPUs (Intel Xeon), summing to 5.4 min.", "PBEsol+U search for the lowest filling of the orbitals (11 atoms, 8 k-points, spin-polarised, light settings): 7.6 min on 4 vCPUs (Intel Xeon).", "Together these used 9.2 vCPU-hours."]}}